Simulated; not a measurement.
{"material": "amorphous SiO₂/largely crystalline HfO₂ with an oxide layer of 50% Lu and 50% P", "family": "dipole layers between amorphous silica and largely crystalline hafnia", "design": {"dopant": "P", "codopant": "Lu", "share": 50}, "added_cations_1e14_per_cm2": {"Lu": 3.63, "P": 3.63}, "method": "Learned potentials made this structure. NEP89 quenched the two films, and PET-MAD relaxed them, and then, with every mass set to 25 u, melted the middle of the stack at 5000 K, held it at 3200 K for 4.5 ps, cooled it to 1400 K in 9 ps and then to 100 K, and relaxed it. r²SCAN at 500 eV (PAW, Γ point, dipole correction) then relaxed it for up to 12 steps, towards 0.12 eV/Å. Atoms tagged 0 stayed where the potentials put them, and those tagged 2 moved as one body. The undoped stacks' and crystalline oxides' values were calculated beforehand in the DFT code, with the same PAW files. A threshold shift is the vacuum step of a blank, which is the same stack with a layer of HfO₂, less this stack's. In trials with P alone, no chain of bonds joined the silica to the hafnia in 3 of 16 cells. The shift of such a cell is that of two separate faces with the oxide between them, and not of a bonded gate stack.", "check_against_measurements": "This method missed its check: for six elements, differences between mean shifts were 0.32 V off, where 0.25 was allowed and predicting no change gives 0.44. That supports a large change's direction, and not its size. The other quantities are unchecked. No measured shift was compared for Lu. No measured shift was compared for P.", "limits": "There is no silicon channel, gate metal or fixed charge, and the layer was put at the interface by hand. The potentials have no explicit long-range electrostatics. PET-MAD's energies favour large dipoles more than r²SCAN's do, so it probably exaggerates differences between layers. The slab's free faces can set its gap. The melt's height is fixed by an assumed volume for each oxide, which the added thickness mostly repeats.", "note": "This is one small glass. Its step scatters from glass to glass by 0.6 to 1.2 V, depending on the layer, so only the mean of many is a prediction. A state's shares are as the DFT code divides it among the atoms, and another division would give other shares.", "zero_of_the_shifts": "The blank only adds HfO₂ to HfO₂, which should shift nothing, yet its vacuum step lies 0.26 ± 0.05 V from that of the stack with no layer, for an unknown cause. So the zero of these shifts is unsure by about that much, and those from the blank were mostly more negative than the measured ones.", "threshold_shift_of_all_cells_V": {"mean": -0.295, "standard_error": 0.094, "cells": 126, "mean_from_the_stack_with_no_layer": -0.034}, "r2SCAN": {"vacuum_step_hafnia_less_silica_eV": -3.067, "slab_gap_eV": 2.523, "highest_filled_state_shares": {"O": 0.93, "Si": 0.03, "Hf": 0.0, "P": 0.0, "Lu": 0.04}, "lowest_empty_state_shares": {"O": 0.51, "Si": 0.0, "Hf": 0.48, "P": 0.0, "Lu": 0.01}, "threshold_shift_V": 1.423, "largest_force_left_eV_per_angstrom": 0.115, "dopants": {"Lu": {"effective_coordination_number": 5.07, "oxygen_bond_angstrom": 2.185, "share_of_its_oxygens_on_Si": 0.25, "share_of_its_oxygens_on_Hf": 0.45}, "P": {"effective_coordination_number": 3.92, "oxygen_bond_angstrom": 1.537, "share_of_its_oxygens_on_Si": 0.27, "share_of_its_oxygens_on_Hf": 0.27}}, "Si_O_Si_bridges": 45, "oxygens_on_one_Si": 7, "O_O_bonds": 0}, "structure_from_the_learned_potentials": {"cell_angstrom": [10.5, 10.5, 30.0], "elements": "O Si Si O O Si Si O O Si O O Si O O O O O Si O O O O O O O O O Si O O Si O O O Si Si O O O Si O O O Si O O Si O O Si Si Si O Si O O O O Si O O Si Si Si O Si Si O O O O O O Hf O Hf Hf O O O O Hf Hf O Hf O O O O O O Hf Hf O O Hf Hf O O Hf O O Hf Hf O O O O Hf Hf O O Hf O O Hf O O O O O Hf O O Hf O Hf O Hf O O O O Hf O O O Hf O O O O Hf P P O Lu O O P O O O Lu Lu Lu O P O O O O O O O O O", "tags": "011101000001011010001111010101010000000011110111101000111001010111011001112211222121221112221211221122122221111211211122121212111222221211221121111111111111111111111111", "positions_angstrom": [[0.079, 10.281, 7.82], [5.558, 2.217, 14.359], [6.838, 5.722, 10.843], [1.23, 3.518, 9.933], [1.404, 2.57, 7.617], [6.946, 3.357, 9.254], [5.028, 10.358, 7.185], [2.867, 2.865, 5.506], [10.083, 4.404, 7.84], [9.795, 4.608, 6.229], [2.537, 8.238, 8.589], [8.406, 3.157, 9.954], [1.362, 2.436, 5.995], [9.068, 8.937, 11.727], [4.548, 0.404, 11.137], [9.0, 10.304, 5.661], [7.813, 6.961, 10.462], [5.268, 10.115, 8.764], [1.043, 3.939, 8.416], [8.203, 4.44, 5.878], [8.63, 9.11, 9.182], [5.567, 6.359, 11.597], [9.933, 4.759, 11.647], [0.812, 9.035, 10.353], [4.459, 1.349, 6.881], [2.42, 0.524, 13.866], [0.972, 0.906, 5.605], [4.349, 8.315, 10.405], [0.024, 10.211, 6.183], [1.938, 4.516, 12.215], [4.045, 9.175, 6.652], [4.943, 1.976, 11.255], [6.815, 3.069, 7.661], [0.403, 8.743, 5.662], [2.076, 5.134, 8.022], [9.358, 0.05, 8.873], [3.682, 5.298, 8.244], [0.218, 3.483, 5.468], [10.279, 6.094, 5.779], [7.656, 1.917, 5.542], [4.181, 6.805, 10.937], [0.758, 6.586, 13.165], [7.376, 4.608, 11.842], [3.646, 2.906, 10.979], [0.621, 7.326, 6.402], [3.84, 5.659, 9.818], [5.52, 2.234, 12.747], [5.186, 9.674, 10.304], [6.65, 9.361, 10.902], [2.228, 7.192, 6.191], [10.297, 9.886, 11.298], [4.264, 2.882, 6.352], [7.805, 0.562, 6.406], [8.265, 0.832, 7.952], [8.721, 3.702, 11.494], [5.964, 2.347, 10.067], [6.503, 4.925, 9.45], [6.435, 10.212, 6.402], [4.238, 3.925, 7.61], [1.555, 6.114, 11.872], [4.31, 6.599, 7.49], [1.125, 6.523, 10.337], [3.308, 7.849, 7.2], [2.109, 3.251, 11.233], [1.128, 7.796, 9.309], [9.832, 0.616, 10.305], [7.058, 3.302, 6.09], [7.998, 8.546, 10.569], [3.024, 6.835, 12.039], [5.545, 3.432, 5.473], [0.199, 7.421, 7.986], [8.96, 2.723, 12.731], [1.605, 7.314, 20.667], [6.315, 5.655, 16.043], [4.134, 3.718, 23.006], [0.252, 3.721, 24.48], [5.931, 7.364, 17.145], [2.939, 7.199, 19.009], [5.55, 5.473, 22.523], [3.02, 5.468, 22.718], [2.694, 0.217, 24.529], [6.905, 7.291, 20.769], [6.798, 1.967, 24.106], [0.516, 5.617, 20.483], [8.271, 5.468, 22.718], [6.799, 8.966, 24.107], [9.601, 0.293, 20.868], [9.416, 8.959, 19.076], [4.323, 8.83, 18.707], [7.943, 7.216, 24.53], [5.503, 3.721, 24.478], [5.547, 1.971, 22.521], [1.18, 5.0, 17.381], [1.549, 8.966, 24.108], [0.482, 5.33, 15.576], [4.785, 3.783, 20.789], [1.548, 5.467, 24.109], [4.135, 7.218, 23.007], [7.938, 3.915, 16.899], [9.895, 3.771, 20.737], [1.548, 1.967, 24.106], [0.253, 0.221, 24.48], [2.277, 6.705, 17.092], [9.386, 3.718, 23.006], [9.385, 7.22, 23.006], [0.252, 7.222, 24.482], [0.298, 1.972, 22.523], [6.56, 3.371, 14.925], [7.197, 2.498, 19.501], [8.326, 7.223, 19.281], [5.605, 5.611, 20.372], [3.021, 8.967, 22.718], [8.024, 9.547, 15.298], [8.52, 3.736, 18.776], [7.944, 0.217, 24.529], [4.35, 1.612, 18.749], [5.618, 8.93, 20.377], [2.08, 5.216, 19.331], [2.693, 7.215, 24.531], [3.02, 1.97, 22.717], [4.284, 0.081, 20.89], [8.27, 8.968, 22.718], [3.131, 0.026, 18.706], [2.694, 3.717, 24.532], [4.288, 7.159, 20.839], [9.384, 0.219, 23.005], [1.596, 0.491, 20.074], [5.454, 1.83, 20.311], [1.671, 3.195, 17.19], [4.134, 0.219, 23.005], [5.502, 0.222, 24.479], [0.3, 5.472, 22.524], [8.271, 1.969, 22.716], [5.502, 7.221, 24.482], [0.499, 9.044, 20.313], [0.299, 8.971, 22.522], [1.77, 8.845, 18.804], [9.616, 7.138, 20.854], [6.799, 5.467, 24.108], [5.549, 8.971, 22.523], [4.87, 6.268, 18.494], [9.962, 5.489, 18.647], [7.944, 3.717, 24.531], [0.219, 1.836, 20.407], [1.228, 1.152, 13.221], [7.309, 4.535, 15.608], [2.591, 0.18, 16.918], [0.905, 7.304, 15.117], [1.475, 1.903, 11.888], [8.063, 7.489, 16.843], [8.914, 8.292, 15.79], [0.671, 2.177, 14.233], [9.258, 7.51, 14.567], [6.791, 8.43, 18.63], [2.387, 1.818, 15.768], [10.167, 4.284, 13.7], [8.227, 0.307, 18.915], [9.685, 1.999, 18.716], [6.698, 10.232, 15.843], [6.24, 0.708, 14.755], [10.221, 8.748, 16.407], [6.741, 0.086, 20.33], [4.196, 2.441, 15.086], [0.287, 10.491, 12.739], [7.352, 5.333, 19.29], [7.057, 0.439, 17.118], [5.699, 9.066, 16.008], [8.384, 4.992, 14.696]]}, "structure_after_r2SCAN": {"cell_angstrom": [10.5, 10.5, 30.0], "elements": "O Si Si O O Si Si O O Si O O Si O O O O O Si O O O O O O O O O Si O O Si O O O Si Si O O O Si O O O Si O O Si O O Si Si Si O Si O O O O Si O O Si Si Si O Si Si O O O O O O Hf O Hf Hf O O O O Hf Hf O Hf O O O O O O Hf Hf O O Hf Hf O O Hf O O Hf Hf O O O O Hf Hf O O Hf O O Hf O O O O O Hf O O Hf O Hf O Hf O O O O Hf O O O Hf O O O O Hf P P O Lu O O P O O O Lu Lu Lu O P O O O O O O O O O", "tags": "011101000001011010001111010101010000000011110111101000111001010111011001112211222121221112221211221122122221111211211122121212111222221211221121111111111111111111111111", "positions_angstrom": [[0.079, 10.281, 7.82], [5.564, 1.933, 14.358], [6.781, 5.74, 10.859], [1.28, 3.47, 9.935], [1.404, 2.57, 7.617], [6.994, 3.379, 9.246], [5.028, 10.358, 7.185], [2.867, 2.865, 5.506], [10.083, 4.404, 7.84], [9.795, 4.608, 6.229], [2.537, 8.238, 8.589], [8.52, 3.354, 9.846], [1.362, 2.436, 5.995], [9.041, 8.919, 11.714], [4.511, 0.404, 11.093], [9.0, 10.304, 5.661], [7.675, 7.008, 10.407], [5.268, 10.115, 8.764], [1.043, 3.939, 8.416], [8.203, 4.44, 5.878], [8.617, 9.12, 9.182], [5.483, 6.264, 11.66], [10.11, 5.036, 11.579], [0.806, 9.016, 10.351], [4.459, 1.349, 6.881], [2.434, 0.339, 13.871], [0.972, 0.906, 5.605], [4.32, 8.277, 10.498], [0.024, 10.211, 6.183], [1.894, 4.337, 12.248], [4.045, 9.175, 6.652], [5.027, 1.935, 11.237], [6.815, 3.069, 7.661], [0.403, 8.743, 5.662], [2.076, 5.134, 8.022], [9.358, 0.05, 8.873], [3.682, 5.298, 8.244], [0.218, 3.483, 5.468], [10.279, 6.094, 5.779], [7.656, 1.917, 5.542], [4.087, 6.739, 10.982], [0.792, 6.391, 13.261], [7.566, 4.735, 11.818], [3.778, 2.942, 10.973], [0.621, 7.326, 6.402], [3.834, 5.633, 9.81], [5.591, 2.085, 12.761], [5.143, 9.643, 10.298], [6.62, 9.402, 10.907], [2.228, 7.192, 6.191], [10.277, 9.859, 11.274], [4.264, 2.882, 6.352], [7.805, 0.562, 6.406], [8.265, 0.832, 7.952], [8.918, 3.916, 11.345], [6.138, 2.299, 10.127], [6.432, 4.891, 9.503], [6.435, 10.212, 6.402], [4.238, 3.925, 7.61], [1.314, 5.914, 11.794], [4.31, 6.599, 7.49], [1.086, 6.497, 10.261], [3.308, 7.849, 7.2], [2.206, 3.151, 11.204], [1.129, 7.791, 9.291], [9.822, 0.61, 10.311], [7.058, 3.302, 6.09], [7.95, 8.572, 10.554], [2.851, 6.663, 11.979], [5.545, 3.432, 5.473], [0.199, 7.421, 7.986], [9.284, 2.84, 12.452], [1.505, 7.123, 20.656], [6.325, 5.184, 16.026], [4.056, 3.496, 22.989], [0.175, 3.499, 24.464], [5.882, 6.921, 17.054], [2.844, 7.01, 19.002], [5.472, 5.251, 22.506], [2.942, 5.246, 22.701], [2.616, -0.005, 24.512], [6.821, 7.045, 20.758], [6.72, 1.745, 24.09], [0.428, 5.42, 20.475], [8.194, 5.246, 22.702], [6.721, 8.744, 24.09], [9.496, 0.077, 20.856], [9.256, 8.746, 19.061], [4.17, 8.645, 18.777], [7.866, 6.994, 24.513], [5.425, 3.499, 24.462], [5.469, 1.749, 22.504], [1.117, 4.799, 17.389], [1.471, 8.743, 24.091], [0.391, 5.196, 15.636], [4.703, 3.556, 20.795], [1.471, 5.245, 24.092], [4.058, 6.996, 22.991], [8.1, 3.633, 16.895], [9.778, 3.552, 20.734], [1.471, 1.745, 24.09], [0.175, -0.001, 24.463], [2.237, 6.499, 17.092], [9.308, 3.496, 22.99], [9.307, 6.997, 22.99], [0.174, 7.0, 24.466], [0.22, 1.75, 22.506], [6.742, 2.841, 15.038], [7.099, 2.256, 19.429], [8.228, 6.984, 19.247], [5.506, 5.381, 20.325], [2.943, 8.745, 22.702], [7.867, 9.239, 15.245], [8.463, 3.513, 18.809], [7.866, -0.006, 24.512], [4.207, 1.426, 18.761], [5.53, 8.689, 20.342], [1.994, 5.015, 19.346], [2.616, 6.993, 24.514], [2.942, 1.748, 22.7], [4.214, -0.127, 20.892], [8.193, 8.746, 22.702], [3.005, -0.181, 18.704], [2.617, 3.495, 24.515], [4.201, 6.921, 20.823], [9.307, -0.003, 22.988], [1.488, 0.261, 20.087], [5.36, 1.604, 20.276], [1.631, 3.01, 17.155], [4.056, -0.004, 22.989], [5.424, -0.0, 24.462], [0.222, 5.25, 22.507], [8.193, 1.747, 22.7], [5.424, 6.999, 24.465], [0.362, 8.824, 20.278], [0.221, 8.749, 22.506], [1.616, 8.634, 18.766], [9.525, 6.932, 20.841], [6.722, 5.245, 24.091], [5.472, 8.749, 22.507], [4.744, 6.006, 18.464], [9.875, 5.294, 18.662], [7.867, 3.495, 24.514], [0.121, 1.604, 20.397], [1.323, 1.042, 13.156], [7.394, 4.132, 15.594], [2.535, -0.025, 16.895], [0.882, 7.16, 15.15], [1.713, 1.713, 11.82], [7.991, 7.181, 16.796], [8.812, 8.025, 15.745], [0.802, 2.122, 14.142], [9.2, 7.263, 14.531], [6.618, 8.051, 18.566], [2.414, 1.644, 15.739], [10.332, 4.225, 13.679], [8.118, 0.12, 18.809], [9.618, 1.766, 18.698], [6.514, 9.854, 15.794], [6.008, 0.319, 14.717], [10.068, 8.565, 16.392], [6.644, -0.163, 20.228], [4.232, 2.318, 15.083], [0.287, 10.464, 12.71], [7.23, 5.095, 19.214], [6.839, 0.065, 17.081], [5.576, 8.632, 15.956], [8.395, 4.64, 14.633]]}, "run_times": ["melt and quench of 2 cells with the learned potential PET-MAD, 64 runs (168 atoms): 2,691 to 5,800 s each on 4 vCPUs (AMD EPYC, Intel Xeon).", "r²SCAN relaxation, 128 runs (168 atoms): 142 to 1,393 s each on 16 vCPUs (AMD EPYC, Intel Xeon).", "HSE06 single point, 4 runs (168 atoms): 432 to 876 s each on 16 vCPUs (AMD EPYC, Intel Xeon)."]}